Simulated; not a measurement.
{"formula": "Cd(N2H5)2(SO4)2", "space_group": "P-1", "property": "relaxed structure and formation energy", "method": {"name": "r²SCAN+rVV10", "program": "dft", "known_error": "On molecular and organic crystals with hydrogen in our tests, none with a Hubbard U, it put 14 formation energies 0.1 eV per atom below their measured enthalpies, and made volumes 5% too small, on average. Its competing phases and elements may have used any of our builds. Put on one zero, their energies agreed within 0.13 meV per atom in nine of ten, but about one magnetic run in fifty ended in another state."}, "notes": ["The hull is built from a list of measured and predicted phases of these elements, in the same method. Most of those were relaxed by a learned potential and then loosely by DFT, which in a few left the potential's cell as it was.", "The formation energy leaves out zero-point energy, which matters with so much hydrogen, and in our tests those of compounds rich in N–H bonds lay 0.06 to 0.19 eV per atom below their measured enthalpies.", "A label such as N1 counts that element's sites, in the structure's order.", "The gap in r²SCAN+rVV10 is typically 20 to 30% too narrow, by our tests."], "caution": "Some of these results are doubtful; see the notes after them.", "values": {"formation_energy_eV_per_atom": -0.891, "energy_above_hull_meV_per_atom": 98, "cohesive_energy_eV_per_atom": 3.8, "band_gap_eV": 5.12, "gap_is_direct": false, "least_direct_gap_eV": 5.43, "density_g_per_cm3": 2.76, "volume_Å3_per_atom": 8.91, "magnetic_order": "none", "dimensions_of_bonding": 1, "is_polar": false, "nearest_neighbours_Å": {"N–H": 1.02, "S–O": 1.48, "Cd–O": 2.3}, "neighbours": {"Cd": "4 O (2 at 2.30 and 2 at 2.32 Å) and 2 N at 2.30 Å [CdO₄N₂ octahedron, angles 83 to 97°]", "N1": "2 H at 1.02 and 1.03 Å (106° apart), 1 N at 1.44 Å and 1 Cd at 2.30 Å (N–N–Cd 113°)", "N2": "3 H (1 at 1.02 and 2 at 1.04 Å) and 1 N at 1.44 Å", "H1": "1 N at 1.03 Å, facing 1 O at 1.85 Å (N–H···O 166°)", "H2 and H3": "1 N at 1.02 Å, facing 1 O at 2.07 to 2.22 Å (N–H···O 118 to 141°)", "H4 and H5": "1 N at 1.04 Å, facing 1 O at 1.73 to 1.74 Å (N–H···O 159 to 163°)", "S": "4 O (2 at 1.48 and 2 at 1.49 Å)", "O1 and O4": "1 S at 1.48 to 1.49 Å and 1 Cd at 2.30 to 2.32 Å (S–O–Cd 122 to 141°)", "O2 and O3": "1 S at 1.48 to 1.49 Å"}, "lowest_mixture_of_other_formulas": [{"formula": "(NH4)2SO4", "space_group": "Pna2_1", "share_of_atoms": 0.6, "formation_energy_eV_per_atom": -0.92, "structure_is_from": "the Materials Project"}, {"formula": "CdSO4·H2O", "space_group": "P2_1/c", "share_of_atoms": 0.227, "formation_energy_eV_per_atom": -1.428, "structure_is_from": "the Materials Project"}, {"formula": "(NH4)2Cd3(SO4)3(OH)2·2H2O", "space_group": "Cmc2_1", "share_of_atoms": 0.08, "formation_energy_eV_per_atom": -1.199, "structure_is_from": "the Materials Project"}, {"formula": "N2", "space_group": "P4_2/mnm", "share_of_atoms": 0.076, "formation_energy_eV_per_atom": -0.047, "structure_is_from": "the Materials Project"}, {"formula": "CdS", "space_group": "P6_3mc", "share_of_atoms": 0.017, "formation_energy_eV_per_atom": -0.786, "structure_is_from": "the Materials Project"}], "energy_above_that_mixture_meV_per_atom": 98}, "measured": ["Measured at 120 K: a = 5.484 Å, b = 5.903 Å, c = 7.362 Å, α = 92.12°, β = 103.52° and γ = 99.80° (Srinivasan et al., Acta Crystallographica E, 2006; COD 2211230). The relaxed volume is 2.1% smaller. In the measured cell, the relaxed fractional coordinates put every atom but H within 0.07 Å of its measured place, and every H within 0.21 Å. A measured place of H is often rough, above all where it was found with X-rays, which hardly see H and put it too near the atom that it is bonded to.", "Measured: volume 9.10 Å³/atom (120 K, diffraction)."], "structure": {"cell": {"a": 5.494, "b": 5.816, "c": 7.297, "alpha": 92.7, "beta": 103.32, "gamma": 99.73}, "sites": [["Cd", "1a", 0, 0, 0], ["N", "2i", 0.0792, 0.8178, 0.275], ["N", "2i", 0.2775, 0.6817, 0.2857], ["H", "2i", 0.08, 0.2954, 0.7113], ["H", "2i", 0.1368, 0.9282, 0.3962], ["H", "2i", 0.2332, 0.5628, 0.1694], ["H", "2i", 0.3029, 0.5975, 0.4096], ["H", "2i", 0.4439, 0.7973, 0.286], ["S", "2i", 0.3535, 0.731, 0.7774], ["O", "2i", 0.1523, 0.6935, 0.8852], ["O", "2i", 0.3091, 0.5236, 0.6391], ["O", "2i", 0.3346, 0.944, 0.6754], ["O", "2i", 0.3935, 0.2482, 0.0908]], "relaxed_in": "r²SCAN+rVV10", "before_relaxation": {"source": "a measured one from the Crystallography Open Database", "space_group": "P-1", "cell": {"a": 5.484, "b": 5.903, "c": 7.362, "alpha": 92.12, "beta": 103.52, "gamma": 99.8}, "sites": [["Cd", "1a", 0, 0, 0], ["N", "2i", 0.0764, 0.8147, 0.2717], ["N", "2i", 0.2749, 0.6779, 0.2844], ["H", "2i", 0.049, 0.275, 0.716], ["H", "2i", 0.129, 0.911, 0.382], ["H", "2i", 0.238, 0.585, 0.19], ["H", "2i", 0.293, 0.608, 0.389], ["H", "2i", 0.418, 0.769, 0.287], ["S", "2i", 0.355, 0.7386, 0.7774], ["O", "2i", 0.1548, 0.7033, 0.8848], ["O", "2i", 0.3106, 0.5346, 0.643], ["O", "2i", 0.3361, 0.9476, 0.6749], ["O", "2i", 0.3921, 0.2413, 0.0923]]}}, "notes_on_the_results": {"notes": ["DFT reaches this structure both by itself and after a learned potential has taken the relaxation's first steps. No distortion of lower symmetry was looked for, except any that an order of spins or orbitals brings, so the crystal may be unstable against one.", "Through its 2 N and 4 O, Cd shares corners with 4 S. Through its 4 O, S shares corners with 2 Cd.", "The strongest bonds, judged by their lengths, form chains, and the shortest contact between those is H–O at 1.74 Å. Between atoms other than H it is N–O at 2.70 Å.", "The formation energy is relative to hcp Cd, N₂ molecules, H₂ molecules, orthorhombic S₈ and O₂ molecules.", "Learned potentials relaxed some other structures of this formula and put them higher, and DFT didn't calculate them, so one may still be lower.", "No moments survive from a start with parallel spins.", "The band gap is indirect, from the zone-boundary point k = (0, 0.5, −0.5) to Γ. The least direct gap lies at Γ. Here k is in the reciprocal axes of the conventional cell."]}, "run_times": {"relaxation_and_ground_state": ["The learned potential PET-MAD, first guess at the structure, which DFT may not use (25 atoms): 18 s on 4 vCPUs (Intel Xeon).", "r²SCAN+rVV10 single point, 2 runs (25 atoms, 45 k-points, spin-polarised): 9 s each on 16 vCPUs (AMD EPYC).", "r²SCAN+rVV10 relaxation, 4 runs (25 atoms): from 14 s (32 k-points, 7 steps) to 18 s (45 k-points, 11 steps) on 16 vCPUs (AMD EPYC), summing to 64 s.", "r²SCAN+rVV10 single point with band energies, 2 runs (25 atoms, 48 k-points): 7 s (bands at 14 k-points) and 13 s (bands at 185 k-points) on 16 vCPUs (AMD EPYC).", "Together these used 28 vCPU-minutes."]}}